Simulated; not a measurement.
{"formula": "Ga2O3", "crystal": "β-Ga2O3", "space_group": "C2/m", "property": "how much a point defect lowers the lattice thermal conductivity", "of": {"defect": "Ni between the atoms", "charge": 2, "unpaired_electrons": 2, "masses_amu": {"Ni": 58.7}, "1e20_per_cm3_as_percent_of_the_atoms": 0.11}, "series": ["Defects between the atoms in β-Ga2O3, at a charge of +2, as scatterers of heat", "Ni between the atoms in β-Ga2O3, at each charge, as a scatterer of heat", "Ni between the atoms in different crystals, at a charge of +2, as a scatterer of heat"], "method": {"programs": "VASP 6.6.1 for the forces, phono3py 4.13 for three-phonon scattering and the Boltzmann equation, FourPhonon 1.3 for four-phonon scattering, and our own scripts for the sum over the three lowest branches, isotope scattering (by Tamura's formula), relaxations, force constants and T-matrix", "steps": ["The defect's spin and starting structure were taken from a separate search of ours in VASP, among several structures. By that search's energies in r²SCAN, set against HSE06's band edges, this is its stable charge for Fermi levels from 0.85 to 2.49 eV above the valence-band top, in a gap of 4.2 eV.", "It was relaxed in r²SCAN in supercells of 90 and 160 sites, and from r²SCAN's structure in HSE06 and in PBEsol in 90, each at that method's own lattice constants, in a uniform background charge, with its spin held. Its distances and stretching constants are given for the large supercell in r²SCAN, and for the small one in the other two. ", "In each of those, force constants were calculated for the guest and its first neighbours, and for any far-moved or spin-bearing atoms and their neighbours, by moves of ±0.02 Å, with symmetry used for equivalent atoms. In r²SCAN's small supercell that was done for the nearest 18 atoms, out to about the second neighbours, and every method takes the outer ones' part from there. In r²SCAN's large supercell it was also done for 11 atoms at the ends of the bonds beyond those that the strain weakens most, and every method takes their part from there. HSE06 and PBEsol take the change from the small supercell to the large one from r²SCAN. Further out, to about 9 Å, the change in the force constants comes from the defect's strain and the pure crystal's third-order constants.", "Each phonon's rate of scattering is the T-matrix's, which holds to all orders for one defect in an endless crystal (after Mingo and others, 2010). It's averaged over the defect's orientations, multiplied by the concentration, and added to the phonon's other rates. A rate that is given for a frequency is a weighted mean over the phonons within about 12% of it, each scaled to it as the fourth power (or within about 20% and as the square, for the pure crystal's). So near a sharp resonance it can be far from the rate at that very frequency. Mass and bonds interfere, so their separate parts don't add up to the whole. A resonance here is a frequency at which one scattering channel's phase shift rises through an odd multiple of π/2, where that channel scatters as strongly as it can. It may be sharp or very broad, and is counted only if the shift goes on by at least 0.1π before it falls back. The shifts are found with the crystal's spectrum smoothed over about 0.2% of its highest frequency, so a resonance that needs a sharper feature of that spectrum, such as a flat band's edge, isn't counted. In 200 tests on coarser grids of frequencies and wavevectors, 96% gave the same result within 3%. In the others the lowest resonance moved by up to 60%, or was found on only one grid.", "The pure crystal was relaxed in each method, at 0 K and with no thermal expansion. HSE06's was relaxed in r²SCAN with the hybrid's change in the forces and stress added, as found in a supercell of 90 atoms.", "Its harmonic force constants come from moving each atom by ±0.02 Å, in r²SCAN in a supercell of 160 atoms. HSE06's and PBEsol's are those, plus the method's own difference from r²SCAN in 90 atoms. Each supercell has one k-point, away from Γ, and a cutoff of 420 eV. The dipoles' long-range part has VASP's Born charges in PBEsol, and the electronic permittivity in r²SCAN from our DFT code. It's multiplied by 1.05 in HSE06 and 0.91 in PBEsol, as fitted to their distant force constants.", "Its third- and fourth-order constants were fitted to the forces in small, randomly shaken supercells, in r²SCAN and in PBEsol. HSE06 has no fit of its own. It takes r²SCAN's, with the third order multiplied by 0.99, the ratio of the two methods' cubic forces in one shaken supercell.", "The conductivity is the lattice's alone, with three-phonon, four-phonon and natural isotope scattering, and is a mean over directions unless one is named. Relaxation times were summed over a mesh of 2,990 wavevectors, except in the three lowest branches, which our own script summed over 6,000 distinct ones that crowd towards Γ. There the three- and four-phonon rates are interpolated, with the three-phonon ones near Γ calculated on meshes two and four times as fine. For longer waves than were calculated, both are taken to fall as the square of the frequency. What the full solution of the Boltzmann equation adds to the relaxation times' result was taken from a mesh of 126 wavevectors, and the tunnelling between branches was added."], "known_error": "This method missed our pass mark against measurements at 300 K. For 11 impurities that give few free carriers, r²SCAN's added thermal resistivity is typically off by a factor of 1.6, either way, where the mark was 1.5. The worst three are off by 2.5 to 3, and the conductivity itself typically by 22%. Of 21 pairs of their samples that differ clearly, 15 are in the right order. A twelfth impurity gave no result. No oxide or interstitial is in that check. It's much worse for dopants that give free carriers. For five in Si, 3C-SiC and GaN, the measured added resistivity is typically four times r²SCAN's, and can be far more, probably because the carriers' own scattering is left out. So these values aren't those of a crystal with that many free carriers. The change in the force constants is cut off beyond the nearest atoms, in every method alike. Against r²SCAN's own forces for a frozen sound wave, on ten dopants, that put the bonds' part of the scattering off by about 10% in the middle of the acoustic band, and by a typical factor of 1.5 (2.7 at worst) at the lowest frequencies tested, either way. Against published calculations of 12 defects, r²SCAN's added resistivity is within 40% for nine. For three shallow dopants it's about two to four times smaller than theirs, which we haven't explained."}, "results": {"r²SCAN": {"mean_conductivity_at_300_K_without_free_carriers_W_per_m_K": {"pure": 19.0, "1e17 per cm³": 19.0, "1e18 per cm³": 18.9, "1e19 per cm³": 18.3, "1e20 per cm³": 14.4, "1e21 per cm³": 7.88}, "defects_per_cm3_that_lower_it_by": {"a tenth": 2.9e+19, "half": 5.4e+20}, "with_1e20_defects_per_cm3": {"fall_at_300_K_percent": 24, "added_thermal_resistivity_at_300_K_m_K_per_kW": 17, "conductivity_at_300_K_with_part_of_the_scattering_W_per_m_K": {"the change of the bonds alone, as if the guest had no mass": 14.5}, "other_conductivities_W_per_m_K": {"along a, at 300 K": {"pure": 14.1, "with_defects": 11.0}, "along b, at 300 K": {"pure": 24.5, "with_defects": 17.8}, "across a and b, at 300 K": {"pure": 18.6, "with_defects": 14.5}, "at 200 K": {"pure": 32.5, "with_defects": 21.6}, "at 400 K": {"pure": 13.6, "with_defects": 11.1}, "at 600 K": {"pure": 8.71, "with_defects": 7.61}, "with boundaries that limit free paths to 20 nm, at 300 K": {"pure": 6.17, "with_defects": 4.81}, "with boundaries that limit free paths to 100 nm, at 300 K": {"pure": 10.2, "with_defects": 7.36}, "with boundaries that limit free paths to 1000 nm, at 300 K": {"pure": 15.0, "with_defects": 10.8}}, "below_which_half_of_the_heat_is_carried_by_relaxation_times_at_300_K": {"frequency_THz": {"pure": 2.3}, "free_path_nm": {"pure": 79}}, "mean_scattering_rates_of_phonons_at_300_K_per_ns": {"1 THz": {"by_the_defects": 0.88, "by_their_bonds_alone": 0.8, "in_the_pure_crystal": 16}, "1.5 THz": {"by_the_defects": 4.6, "by_their_bonds_alone": 4.1, "in_the_pure_crystal": 36}, "2 THz": {"by_the_defects": 19, "by_their_bonds_alone": 17, "in_the_pure_crystal": 63}, "3 THz": {"by_the_defects": 130, "by_their_bonds_alone": 130, "in_the_pure_crystal": 130}, "4 THz": {"by_the_defects": 150, "by_their_bonds_alone": 140, "in_the_pure_crystal": 210}, "6 THz": {"by_the_defects": 150, "by_their_bonds_alone": 150, "in_the_pure_crystal": 320}}}, "lowest_resonance": {"frequency_THz": 2.8}, "the_guest's_neighbours": [{"to": "1 O", "distance_Å": 1.91, "stretching_constant_eV_per_Å2": 10.1}, {"to": "2 O", "distance_Å": 1.99, "stretching_constant_eV_per_Å2": 6.3}, {"to": "2 O", "distance_Å": 2.09, "stretching_constant_eV_per_Å2": 3.1}, {"to": "1 O", "distance_Å": 2.23, "stretching_constant_eV_per_Å2": 0.1}, {"to": "1 Ga", "distance_Å": 2.37, "stretching_constant_eV_per_Å2": 7.5}, {"to": "1 Ga", "distance_Å": 2.52, "stretching_constant_eV_per_Å2": 4.9}], "principal_stiffnesses_against_moving_that_atom_alone_eV_per_Å2": {"Ni": [13.4, 17.0, 22.3]}}, "HSE06": {"mean_conductivity_at_300_K_without_free_carriers_W_per_m_K": {"pure": 16.4, "1e17 per cm³": 16.4, "1e18 per cm³": 16.4, "1e19 per cm³": 15.8, "1e20 per cm³": 12.6, "1e21 per cm³": 6.94}, "defects_per_cm3_that_lower_it_by": {"a tenth": 3.1e+19, "half": 5.7e+20}, "with_1e20_defects_per_cm3": {"fall_at_300_K_percent": 23, "added_thermal_resistivity_at_300_K_m_K_per_kW": 18, "conductivity_at_300_K_with_part_of_the_scattering_W_per_m_K": {"the change of the bonds alone, as if the guest had no mass": 12.7}, "other_conductivities_W_per_m_K": {"along a, at 300 K": {"pure": 12.1, "with_defects": 9.48}, "along b, at 300 K": {"pure": 20.9, "with_defects": 15.5}, "across a and b, at 300 K": {"pure": 16.3, "with_defects": 12.9}, "at 200 K": {"pure": 27.7, "with_defects": 18.7}, "at 400 K": {"pure": 11.8, "with_defects": 9.7}, "at 600 K": {"pure": 7.61, "with_defects": 6.72}, "with boundaries that limit free paths to 20 nm, at 300 K": {"pure": 5.65, "with_defects": 4.47}, "with boundaries that limit free paths to 100 nm, at 300 K": {"pure": 9.04, "with_defects": 6.67}, "with boundaries that limit free paths to 1000 nm, at 300 K": {"pure": 13.1, "with_defects": 9.57}}, "below_which_half_of_the_heat_is_carried_by_relaxation_times_at_300_K": {"frequency_THz": {"pure": 2.2}, "free_path_nm": {"pure": 74}}, "mean_scattering_rates_of_phonons_at_300_K_per_ns": {"1 THz": {"by_the_defects": 1.2, "by_their_bonds_alone": 1.2, "in_the_pure_crystal": 21}, "1.5 THz": {"by_the_defects": 6.6, "by_their_bonds_alone": 6.0, "in_the_pure_crystal": 47}, "2 THz": {"by_the_defects": 27, "by_their_bonds_alone": 24, "in_the_pure_crystal": 82}, "3 THz": {"by_the_defects": 140, "by_their_bonds_alone": 140, "in_the_pure_crystal": 160}, "4 THz": {"by_the_defects": 160, "by_their_bonds_alone": 160, "in_the_pure_crystal": 280}, "6 THz": {"by_the_defects": 150, "by_their_bonds_alone": 160, "in_the_pure_crystal": 380}}}, "lowest_resonance": {"frequency_THz": 2.7}, "the_guest's_neighbours": [{"to": "1 O", "distance_Å": 1.91, "stretching_constant_eV_per_Å2": 10.0}, {"to": "2 O", "distance_Å": 1.99, "stretching_constant_eV_per_Å2": 6.4}, {"to": "2 O", "distance_Å": 2.09, "stretching_constant_eV_per_Å2": 2.9}, {"to": "1 O", "distance_Å": 2.28, "stretching_constant_eV_per_Å2": -0.7}, {"to": "1 Ga", "distance_Å": 2.37, "stretching_constant_eV_per_Å2": 7.8}], "principal_stiffnesses_against_moving_that_atom_alone_eV_per_Å2": {"Ni": [13.6, 17.0, 22.8]}}, "PBEsol": {"mean_conductivity_at_300_K_without_free_carriers_W_per_m_K": {"pure": 17.2, "1e17 per cm³": 17.2, "1e18 per cm³": 17.1, "1e19 per cm³": 16.5, "1e20 per cm³": 13.1, "1e21 per cm³": 7.09}, "defects_per_cm3_that_lower_it_by": {"a tenth": 2.9e+19, "half": 5.3e+20}, "with_1e20_defects_per_cm3": {"fall_at_300_K_percent": 24, "added_thermal_resistivity_at_300_K_m_K_per_kW": 18, "conductivity_at_300_K_with_part_of_the_scattering_W_per_m_K": {"the change of the bonds alone, as if the guest had no mass": 13.1}, "other_conductivities_W_per_m_K": {"along a, at 300 K": {"pure": 12.5, "with_defects": 9.75}, "along b, at 300 K": {"pure": 22.4, "with_defects": 16.4}, "across a and b, at 300 K": {"pure": 16.8, "with_defects": 13.1}, "at 200 K": {"pure": 29.1, "with_defects": 19.3}, "at 400 K": {"pure": 12.3, "with_defects": 10.0}, "at 600 K": {"pure": 7.93, "with_defects": 6.94}, "with boundaries that limit free paths to 20 nm, at 300 K": {"pure": 5.83, "with_defects": 4.58}, "with boundaries that limit free paths to 100 nm, at 300 K": {"pure": 9.48, "with_defects": 6.89}, "with boundaries that limit free paths to 1000 nm, at 300 K": {"pure": 13.8, "with_defects": 9.95}}, "below_which_half_of_the_heat_is_carried_by_relaxation_times_at_300_K": {"frequency_THz": {"pure": 2.2}, "free_path_nm": {"pure": 72}}, "mean_scattering_rates_of_phonons_at_300_K_per_ns": {"1 THz": {"by_the_defects": 1.1, "by_their_bonds_alone": 0.96, "in_the_pure_crystal": 18}, "1.5 THz": {"by_the_defects": 6.0, "by_their_bonds_alone": 5.4, "in_the_pure_crystal": 40}, "2 THz": {"by_the_defects": 31, "by_their_bonds_alone": 27, "in_the_pure_crystal": 70}, "3 THz": {"by_the_defects": 110, "by_their_bonds_alone": 110, "in_the_pure_crystal": 140}, "4 THz": {"by_the_defects": 140, "by_their_bonds_alone": 140, "in_the_pure_crystal": 230}, "6 THz": {"by_the_defects": 160, "by_their_bonds_alone": 180, "in_the_pure_crystal": 350}}}, "lowest_resonance": {"frequency_THz": 2.5}, "the_guest's_neighbours": [{"to": "1 O", "distance_Å": 1.91, "stretching_constant_eV_per_Å2": 9.4}, {"to": "2 O", "distance_Å": 1.98, "stretching_constant_eV_per_Å2": 6.2}, {"to": "2 O", "distance_Å": 2.09, "stretching_constant_eV_per_Å2": 2.6}, {"to": "1 O", "stretching_constant_eV_per_Å2": 0.0}, {"to": "1 Ga", "distance_Å": 2.34, "stretching_constant_eV_per_Å2": 7.6}, {"to": "1 Ga", "distance_Å": 2.49, "stretching_constant_eV_per_Å2": 4.7}], "principal_stiffnesses_against_moving_that_atom_alone_eV_per_Å2": {"Ni": [12.7, 16.1, 21.1]}}}, "structure": {"host": {"cell_in_Å": {"r²SCAN": {"a": 12.276, "b": 3.047, "c": 5.822, "β": 103.8}, "HSE06": {"a": 12.285, "b": 3.042, "c": 5.807, "β": 103.736}, "PBEsol": {"a": 12.273, "b": 3.049, "c": 5.811, "β": 103.733}}, "sites_in_r²SCAN": [["Ga", "4i", 0.0907, 0.0, 0.295], ["Ga", "4i", 0.3412, 0.0, 0.1853], ["O", "4i", 0.1647, 0.0, 0.6094], ["O", "4i", 0.1733, 0.0, 0.0629], ["O", "4i", 0.4963, 0.0, 0.7561]], "starting_structure": "a measured one from the Crystallography Open Database"}, "the_guest's_place_in_r²SCAN_as_fractions_of_the_cell": [0.02, 0.0, 0.027], "nearby_atoms_in_r²SCAN_in_Å_from_the_guest_with_x_along_a_and_y_in_the_plane_of_a_and_b": [["Ni", 0.0, 0.0, 0.0], ["O", 1.91, 0.0, 0.03], ["O", -0.52, -1.47, 1.24], ["O", -0.52, 1.47, 1.24], ["O", 0.04, -1.41, -1.53], ["O", 0.04, 1.41, -1.53], ["O", -2.18, 0.0, -0.5], ["Ga", -1.13, 0.0, -2.08], ["Ga", -0.55, 0.0, 2.46], ["Ga", 2.11, -1.5, -1.27], ["Ga", 2.11, 1.5, -1.27], ["Ga", -2.48, -1.6, 0.84], ["Ga", -2.48, 1.6, 0.84], ["O", -2.57, 0.0, 2.09]]}, "notes": {"on all the methods": ["These values are for this defect alone, spread at random, with no clusters or precipitates. The higher concentrations may be far more than the crystal can dissolve.", "A charged defect comes with free carriers or with other defects that balance its charge, and their own scattering is left out, as is any heat that carriers conduct. For a shallow dopant, the free carriers can scatter more than the dopant does.", "The charge's pull on the ions is included only within the supercell. In 16 tests in r²SCAN, carrying it on to 11 Å by Coulomb's law typically raised the added resistivity by about 10% (from −4 to +21%), so it's probably a little low here, unless other charges screen that pull. The rates at the lowest frequencies typically rose by half, and at most nearly threefold, while some others fell. In 56 more tests it moved the lowest resonance by over 10% in about a tenth, and at most by a factor of two.", "Scattering by the defect's spin, or by its hopping between equivalent distortions, is left out.", "Spin–orbit coupling is left out.", "In r²SCAN, the added resistivity at 1e20 per cm³ changes by 3.5% without the finest mesh of wavevectors, by relaxation times, and by 2.9% if the second neighbours' own force constants come from the strain alone.", "One of the pure crystal's shear moduli can be found from its long waves in two ways, which elasticity requires to agree. As speeds of sound, they differ by 8% in r²SCAN, probably from errors in the supercell's most distant force constants. ", "The pure crystal's own force constants and scattering rates were calculated once beforehand, in 1,291 core-hours, which the runs below leave out.", "VASP prints its BRMIX warning once in a charged cell's first, rough run, since that starts from neutral atoms' density. That one is harmless."]}, "run_times": ["r²SCAN relaxation in VASP, 5 runs (91 to 161 atoms): 1,091 to 9,162 s each on 32 vCPUs (AMD EPYC, Intel Xeon).", "r²SCAN force constants in VASP, 23 runs (91 to 161 atoms): 1,140 to 7,439 s each on 32 vCPUs (AMD EPYC, Intel Xeon).", "the change in the force constants, and the supercell's stability, 5 runs: 1 to 3 s each on 4 vCPUs (AMD EPYC, Intel Xeon).", "the T-matrix, and the Boltzmann equation in phono3py, 3 runs: 261 to 296 s each on 16 vCPUs (AMD EPYC).", "the scattering's phase shifts, for any resonances, 3 runs: 106 to 136 s each on 16 vCPUs (AMD EPYC, Intel Xeon).", "HSE06 relaxation in VASP, 2 runs (91 atoms): 4,136 to 4,297 s each on 32 vCPUs (AMD EPYC, Intel Xeon).", "HSE06 single point, with the orbitals' phases, in VASP (91 atoms): 1,393 s on 32 vCPUs (AMD EPYC).", "HSE06 force constants in VASP, 10 runs (91 atoms): 5,882 to 9,430 s each on 32 vCPUs (AMD EPYC, Intel Xeon).", "PBEsol relaxation in VASP (91 atoms): 1,111 s on 16 vCPUs (AMD EPYC).", "PBEsol force constants in VASP, 4 runs (91 atoms): 1,089 to 3,146 s each on 16 vCPUs (AMD EPYC)."]}